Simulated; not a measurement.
{"formula": "Y3Rh2IrZn3", "space_group": "P-62m", "property": "Bader charges", "method": {"name": "r²SCAN, with Bader's analysis of the density", "program": "our DFT code", "known_error": "In our tests on over 100 crystals, our DFT code's and VASP's mean charges of an element differed by 0.01 e in the median, and by about 0.3 e at most, in perchlorates, where our DFT code's match a calculation with all the electrons."}, "notes": ["A Bader charge is not an oxidation state: in a salt it's usually smaller, and in an alloy it also counts how the atoms share the space.", "Our own script averages the atoms' charges, and gives any maximum of the density on a bond between two like atoms of a non-metal or metalloid to those atoms.", "Electrons between the atoms, as in an electride, count as an atom's unless the density has a maximum there.", "The values leave out spin–orbit coupling."], "values": {"mean_charges_e": {"Y": 1.66, "Rh": -1.65, "Ir": -1.6, "Zn": -0.03}, "mean_basin_volumes_Å3": {"Y": 15.1, "Rh": 25.7, "Ir": 24.8, "Zn": 15.9}}, "structure": {"cell": {"a": 7.069, "c": 3.913}, "sites": [["Y", "3f", 0.4078, 0, 0], ["Rh", "2d", "1/3", "2/3", 0.5], ["Ir", "1a", 0, 0, 0], ["Zn", "3g", 0.756, 0, 0.5]], "relaxed_in": "r²SCAN", "starting_structure": "a calculated one from the Open Quantum Materials Database"}, "ground_state": {"method": "r²SCAN", "program": "our DFT code", "energy_above_hull_meV_per_atom": 27, "magnetic_order": "none"}, "run_times": {"this_property": ["Our DFT code, r²SCAN single point with Bader charges (9 atoms, 637 k-points): 33 s on 4 vCPUs (AMD EPYC)."]}}